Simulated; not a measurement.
{"formula": "Mg2ZnSeS2", "space_group": "Cmc2_1", "property": "point defect", "of": {"defect": "Mg on Zn's site"}, "method": {"name": "HSE06 supercell at one k-point, with the atoms held where r²SCAN left them after a search in PBEsol, and corrected for its size", "program": "VASP 6.6.1, with our DFT code for the band gap and the permittivities, and pydefect 0.10.1 for the correction", "known_error": "This sort of defect wasn't checked systematically, but donors' levels deeper than 0.1 eV were 0.3 eV from measured ones on average, and anion vacancies' 0.5 eV."}, "notes": ["Charges from +2 to −2 were calculated, in a supercell of 48 atoms whose images lie 9.6 Å apart. There, at one mean-value k-point, away from Γ, VASP relaxed 17 defect structures with PBEsol, and then, with r²SCAN, the best at each charge that the defect held. A relaxation stops, often at its first step in the second functional, once it is predicted to gain under 4 meV more in the first or 8 meV in the second, and that gain is counted. One that runs out of steps may have up to 50 meV left. The size correction (after Kumagai and Oba) uses a static permittivity of 7.0 to 7.6 by axis.", "An electron that might trap itself beside it wasn't sought. Only the nearest neighbours are listed, so longer bonds may be left out.", "The remaining notes are on the crystal's structure and ground state.", "The gap in r²SCAN is typically 20 to 30% too narrow, by our tests."], "caution": "Some of these results are doubtful; see the notes after them.", "values": {"host_band_gap_eV": 3.81, "stable_charges": [0], "further_charges_may_be_stable": true, "transition_levels": []}, "structure": {"cell": {"a": 11.991, "b": 6.971, "c": 6.532}, "sites": [["Mg", "8b", 0.1706, 0.1625, 0], ["Zn", "4a", 0, 0.3251, 0.4845], ["Se", "4a", 0, 0.3421, 0.8607], ["S", "8b", 0.163, 0.1692, 0.3759]], "relaxed_in": "r²SCAN", "starting_structure": "a calculated one from the Alexandria database"}, "ground_state": {"method": "r²SCAN", "program": "our DFT code", "energy_above_hull_meV_per_atom": 36, "magnetic_order": "none"}, "notes_on_the_results": {"notes": ["VASP then ran HSE06 on two of the defect's structures and on the perfect cell, with the atoms held. Those are the states that were stable in r²SCAN or might become so, and the hybrid hasn't tested any other charge. The valence-band top is the perfect cell's highest level, moved by r²SCAN's step from its k-point to the true top, and the gap of 3.8 eV is HSE06's by our DFT code.", "The study in r²SCAN has these doubts. A hole traps itself beside it by 0.17 eV, and in the perfect crystal by 0.20 eV, so the defect hardly binds it, and the energy and levels at a charge of +1 aren't counted. The hybrid ran only on its structures, so a level beside a charge of +1 isn't settled here either.", "The defect is neutral at every Fermi level, with no level found in the gap. No positive state was found to be stable in the gap (though the crossing (+1/0) lies only 0.33 eV inside the valence band). No negative state was found to be stable in the gap.", "Counting from the valence-band top, the study from r²SCAN's energies, in the same gap, has (+1/0) at 0.17 eV. That study's energy at a charge of +1 isn't plain r²SCAN's, whose self-interaction tends to spread a carrier. The trapped hole's energy is taken from its orbital, as calculated in the same structure without that carrier. Not all of that study's levels are settled.", "At a charge of 0, it has 2 S at 2.44 Å and 2 Se at 2.56 Å, where Zn had 2 S at 2.35 Å and 2 Se at 2.46 Å.", "HSE06 often makes so wide a gap too narrow, by a few tenths of an eV or, in the widest, by over 2 eV, so levels may lie further from one edge or both than is given, and one just inside the true gap may be missed."]}, "run_times": {"this_property": ["Our DFT code, r²SCAN single point (12 atoms, 36 k-points): 14 s on 4 vCPUs (Intel Xeon Platinum 8259CL).", "Our DFT code, HSE06 single point (12 atoms, 3×3×3 k-mesh): 29 s on 16 vCPUs (AMD EPYC).", "Our DFT code, r²SCAN single point with band energies (12 atoms, 105 k-points, bands at 4 k-points): 11 s on 4 vCPUs (Intel Xeon 6975P-C).", "Our DFT code, r²SCAN DFPT Γ-point phonons, permittivity and Born charges with their ground state (12 atoms, 36 k-points, further k-points of its own for the field's response): 39 s on 16 vCPUs (AMD EPYC).", "pydefect, finite-size charge corrections, 21 runs: 2 to 3 s each on 4 vCPUs, summing to 52 s.", "Its runs, timed or not, include those on the perfect crystal, and the semilocal search for the defect's structures."]}}